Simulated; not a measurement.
{"formula": "Rb2Ni2PdS4", "space_group": "Fmmm", "property": "orbital make-up of the electronic states", "method": {"name": "r²SCAN, with Löwdin's projections of the states", "program": "our DFT code", "known_error": "In our tests on 61 crystals, our DFT code and VASP agreed within 0.05 eV on a centre and 1 point on a share nine times in ten, but another choice of orbitals often changes a share by 10 to 60% of itself, and typically moves a centre by 0.1 eV, or by 0.3 for an early metal's d and 0.7 for a metal's p."}, "notes": ["Our DFT code projects the states on free atoms' orbitals, made orthogonal by Löwdin's method, and our own script averages over energy, so counts and shares are approximate.", "A shell's centre is the mean energy of the middle 80% of its filled states, over all its element's atoms, and its marks are the means around their 10% and 90% points. Its count includes its share of the bonds, so a formally empty shell has one too.", "Energies are from the valence-band top, and states are counted down to −12 eV, or −17 for Rb 4p and S 3p. A shell may have gaps between its marks, so its centre is a mean and needn't be a level. Weight in a distant band can pull a mark far out, and the centre too.", "The shares of the highest filled and the lowest empty state are means over any states that are degenerate with them. Those within 0.3 eV can differ, since a flatter band nearby can outweigh that state.", "The rest of the states lies in shells that aren't named, such as most elements' outer s, or in no orbital, as between the atoms. Most metals' empty p shells aren't projected on, so their neighbours' counts and shares take in part of that weight.", "These states are calculated without spin–orbit coupling, which would split Rb 4p.", "The remaining notes are on the crystal's structure and ground state.", "The gap in r²SCAN is typically 20 to 30% too narrow, by our tests."], "structure": {"cell": {"a": 5.888, "b": 10.395, "c": 13.619}, "sites": [["Rb", "8i", 0, 0, 0.3392], ["Ni", "8e", 0.25, 0.25, 0], ["Pd", "4a", 0, 0, 0], ["S", "16m", 0, 0.1766, 0.1074]], "relaxed_in": "r²SCAN", "starting_structure": "a calculated one from the Open Quantum Materials Database"}, "values": {"filled_shells": {"Rb 4p": {"electrons_per_atom": 6.0, "centre_eV": -11.5, "lower_mark_eV": -11.7, "upper_mark_eV": -11.3}, "Ni 3d": {"electrons_per_atom": 8.7, "centre_eV": -1.4, "lower_mark_eV": -3.9, "upper_mark_eV": -0.2}, "Pd 4d": {"electrons_per_atom": 8.9, "centre_eV": -2.86, "lower_mark_eV": -5.2, "upper_mark_eV": -1.1}, "S 3p": {"electrons_per_atom": 4.7, "centre_eV": -3.44, "lower_mark_eV": -5.4, "upper_mark_eV": -0.8}}, "shares_within_0.3_eV_of_the_valence_band_top_percent": {"Ni 3d": 65, "S 3p": 25, "Pd 4d": 6, "the rest": 4}, "shares_within_0.3_eV_of_the_conduction_band_bottom_percent": {"S 3p": 43, "Ni 3d": 36, "Pd 4d": 8, "the rest": 12}, "shares_of_the_highest_filled_state_percent": {"S 3p": 50, "Ni 3d": 47, "Pd 4d": 3, "the rest": 1}, "shares_of_the_lowest_empty_state_percent": {"S 3p": 40, "Ni 3d": 27, "Pd 4d": 15, "the rest": 17}}, "ground_state": {"method": "r²SCAN", "program": "our DFT code", "energy_above_hull_meV_per_atom": 9, "magnetic_order": "none"}, "notes_on_the_results": {"notes": ["The highest energy at which Rb 4p holds most of the states is −11.26 eV, and the next band begins 5.05 eV above that."]}, "run_times": {"this_property": ["Our DFT code, r²SCAN single point with density of states (9 atoms, 6×6×6 k-mesh, 12×12×12 k-mesh for the density of states): 28 s on 16 vCPUs (Intel Xeon)."]}}